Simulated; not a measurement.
{"formula": "Ti3O", "space_group": "P-31c", "property": "dilute substitutional solute", "of": {"solute": "Cu"}, "method": {"name": "r²SCAN supercell, relaxed in a fixed cell and corrected for its strain", "program": "dft", "known_error": "In pure non-magnetic metals, plain r²SCAN missed 22 measured heats of solution by 0.13 eV on average and up to 0.5, 32 changes of volume by 0.6 Å³ and up to 3.8, with transition metals' the worst, and 18 bindings with a vacancy by 0.07 eV and up to 0.2, and all three heats at saturation were 0.3 to 0.7 eV too high; no compound was checked."}, "notes": ["One atom of Cu took the place of one of Ti or O in a supercell of 64 atoms that repeats every 9.5 Å, and the atoms were relaxed in the fixed cell. Each of three unlike sites was calculated.", "An element's sites are numbered in the order in which the structure lists them.", "The remaining notes are on the crystal's structure and ground state.", "A real form can lie above another if it is made at high pressure or temperature. DFT can also misrank two forms, as r²SCAN puts rutile above anatase, and hcp Co above bcc."], "caution": "The crystal's structure or ground state is in some doubt; see the notes after the results.", "values": {"replaces": "Ti", "heat_of_solution_from_its_element_eV": 1.48, "chemical_potential_of_the_replaced_atom_for_that_heat_from_its_element_eV": -0.14, "heat_of_solution_at_saturation_eV": 1.75, "change_of_volume_Å3_per_solute_atom": -1.3}, "structure": {"cell": {"a": 5.133, "c": 9.467}, "sites": [["Ti", "12i", -0.0066, 0.3273, 0.6174], ["O", "2a", 0, 0, 0.25], ["O", "2c", "1/3", "2/3", 0.25]], "relaxed_in": "r²SCAN", "starting_structure": "a measured one from the Crystallography Open Database"}, "ground_state": {"method": "r²SCAN", "program": "dft", "energy_above_hull_meV_per_atom": 6, "magnetic_order": "none"}, "notes_on_the_results": {"notes": ["Its heat of solution on Ti is 1.48 eV, counted from fcc Cu (space group Fm-3m). That is for the growth of the host that favours the solute most, with a chemical potential, counted from the element at 0 K, of −0.14 eV for Ti, in equilibrium with solid Ti₂O (structure by analogy). The heat would be 2.43 eV on O1 and 2.56 eV on O2, in the growth that favours each. So those differences needn't be site preferences. The Cu prefers the site of Ti to that of O1 by 1.28 eV where the host is grown poorest in Ti, and the site of Ti to that of O1 by 0.85 eV where it is poorest in O. At saturation the heat on Ti is 1.75 eV, with chemical potentials, counted from the elements at 0 K, of −0.27 eV for Cu and −0.14 eV for Ti, in equilibrium with solid Ti₂O (structure by analogy) and solid Ti₄Cu₂O from the Materials Project. That heat depends on how stable solid Ti₂O really is, for which only a predicted structure was used. The higher the heat at saturation, the less dissolves.", "With the Cu on Ti, relaxing moves the nearest atoms: 2 O by 0.15 Å outwards. The Cu ends 0.39 Å off the site, and as nearest neighbours has 2 O at 2.54 Å and 7 Ti at 2.55 to 2.89 Å. By the cell's stress and the host's bulk modulus, each atom of Cu would shrink the crystal by 1.3 Å³, or 9% of a mean atom's volume. The Cu has next to no moment.", "On O1 the Cu would change the volume by +11.2 Å³, ends 1.27 Å off the site, and has 3 Ti at 2.21 Å. On O2 it would change the volume by +11.0 Å³, ends 1.36 Å off the site, and has 3 Ti at 2.22 Å.", "No site between the atoms was calculated. Each cell was relaxed again after the Cu had been pushed 0.3 Å off its place, so that no symmetry could hold it. That lowered the cell's energy by 0.43 eV for the lone Cu on O1 and 0.53 eV for the lone Cu on O2, and the results above are for those forms. A lower form may still have been missed. Zero-point motion and the entropy of vibrations are left out.", "The remaining notes are on the crystal's structure and ground state.", "The crystal lies 6 meV per atom above another structure of this formula, one from our own calculations in space group Cmmm."]}, "run_times": {"this_property": ["Choice of a supercell: 3 s on 16 vCPUs (Intel Xeon).", "r²SCAN single point (16 atoms, 864 k-points): 36 s on 4 vCPUs (Intel Xeon 6975P-C).", "r²SCAN single point, 12 runs: from 15 s (16 atoms, 864 k-points) to 9.0 min (64 atoms, 6×6×6 k-mesh) on 16 vCPUs (AMD EPYC), summing to 44 min.", "r²SCAN relaxation in a fixed cell, 11 runs (64 atoms, 3×3×3 k-mesh): from 76 s (6 steps) to 4.8 min (11 steps) on 16 vCPUs (AMD EPYC), summing to 23 min.", "Together these used 18 vCPU-hours.", "Its runs, timed or not, include those on the perfect crystal, but not any shared ones behind its elements' energies and its competing phases."]}}